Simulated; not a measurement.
{"molecule": "GaS", "what": "The cross section and rate for the ionisation of gallium monosulfide by electrons, with its polarisability, in the gas", "formula": "GaS", "about": "Each species is calculated as one molecule in vacuum, in its lowest form found. Molecules are chosen to fill series, and some have never been made.", "series": ["The ions of MS, in the gas"], "method": {"structure": "The lowest form found of the neutral, a doublet, from starts that the learned potential OrbMol-v2 proposed. It was relaxed in ωB97X-D3(BJ), in PySCF.", "cross_section": "The binary-encounter-Bethe (BEB) model of Kim and Rudd (Phys. Rev. A 50, 3954), a formula with no fitted constant, on the binding and kinetic energies of Hartree–Fock orbitals from PySCF 2.15.1. Those are in def2-TZVP. The level with the largest share (96%) of the orbital that ωB97X-D3(BJ)'s ion lacks is moved to ωB97M-V's vertical ionisation energy, as is any that lies above that, and the others keep Hartree–Fock's energies, which are often too deep. The rates depend strongly on those levels, so they're rougher than the peak. It's the total over all the ions that a collision gives, but leaves out excitation followed by autoionisation. Orbitals of like energies are listed together. Atoms beyond Ne have that basis uncontracted, and SBKJC core potentials, after Huo and Kim (Chem. Phys. Lett. 319, 576). Ionisation from those cores is left out.", "on_G₀W₀'s_levels": "The same sum, on ωB97X-D3(BJ)'s orbitals in that basis, with their binding energies from PySCF's G₀W₀ (density-fitted, by analytic continuation), and with no level moved. Each estimates a band of the photoelectron spectrum, without spin–orbit coupling, though beyond about 20 eV a real band often breaks up into satellites. Levels that DFT puts deeper than 40 eV only keep DFT's energies, and are marked so. A level's make-up is Löwdin's, in the free atoms' orbitals. Each spin has levels of its own, which only roughly stand for the ion's multiplets.", "dipole_and_polarisability": "ωB97M-V without its VV10 term, in PySCF, with all electrons in x2c-TZVPPall and diffuse functions. The polarisability is the electronic part alone, from the dipole in small static fields."}, "checks_against_measurements": ["On 13 measured peak cross sections of main-group molecules (etchants, CO2 and halides of Si, Ga, Ge and Sn), BEB on Hartree–Fock's levels is off by a mean of 1.54 Å² (20.6%), and it misses the limits that were set beforehand (20% in values, 50% in their differences, and 85% of those with the right sign). Its mean signed error is -9.8%, and its largest is 3.71 Å². Its differences between related molecules are 38% off, and 10 of the 11 that are clearly not zero have the right sign. On those 13, BEB on G₀W₀'s levels is off by 22.7%, and misses the limits too. On 7 more (alcohols, oxides of nitrogen and C2H2), which are too few to judge, the two are off by 12.5% and 20.6%, or 16.1% and 19.5% with a rough value for SiMe4.", "The rates, and the cross sections away from the peak, aren't checked.", "On 240 measured photoelectron bands up to 20 eV, of 50 small closed-shell molecules with no metal (matched in order), G₀W₀ is off by a mean of 0.24 eV (1.6%) and at most 1.0 eV, which passes the limit of 3% that was set beforehand. On 58 measured first bands of closed shells, many with heavy atoms, G₀W₀ is off by a mean of 0.15 eV (1.3%) and at most 0.5 eV, which passes the limit of 3% that was set beforehand. Radicals' aren't checked.", "On 16 measured polarisabilities (of hydrides, halides, three metallocenes and OsO4), ωB97M-V is off by a mean of 0.31 Å³ (3.6%), which passes the limit of 6% that was set beforehand, as do its trends. It had no case like this one, so this counts as unchecked."], "vertical_ionisation_energy_eV": {"ωB97M-V": 9.29, "PBE0-D3(BJ)": 9.3, "r²SCAN-D4": 9.38, "B2GP-PLYP-D3(BJ)": 9.3, "CCSD(T)": 9.4}, "Hartree–Fock_orbitals_[binding_eV,kinetic_eV,electrons]": [[9.5, 18.2, 2, "moved to the ionisation energy"], [9.7, 18.3, 2], [10.3, 21.1, 1], [11.9, 19.5, 1], [14.5, 20.1, 1], [23.1, 17.3, 1], [24.7, 21.7, 1], [33.0, 351.3, 10], [124.2, 166.7, 6], [180.3, 88.7, 2]], "BEB_cross_section_Å²": {"10 eV": 0.199, "12 eV": 1.15, "15 eV": 2.62, "20 eV": 4.48, "30 eV": 6.4, "50 eV": 7.5, "70 eV": 7.44, "100 eV": 6.9, "200 eV": 5.24, "500 eV": 3.1, "1000 eV": 1.93}, "its_peak": {"eV": 57, "Å²": 7.55}, "BEB_rate_coefficient_for_Maxwellian_electrons_m³_per_s": {"kT = 2 eV": {"value": 5.1e-16, "with_the_methods'_highest_and_lowest_ionisation_energies": [4.9e-16, 5.1e-16]}, "kT = 3 eV": {"value": 3.4e-15, "with_the_methods'_highest_and_lowest_ionisation_energies": [3.3e-15, 3.4e-15]}, "kT = 5 eV": {"value": 1.7e-14, "with_the_methods'_highest_and_lowest_ionisation_energies": [1.7e-14, 1.7e-14]}, "kT = 10 eV": {"value": 7.1e-14, "with_the_methods'_highest_and_lowest_ionisation_energies": [7e-14, 7.1e-14]}}, "on_G₀W₀'s_levels": {"G₀W₀_levels_[binding_eV,kinetic_eV,electrons,make-up]": [[9.4, 19.2, 2, "84% S 3p"], [9.6, 19.3, 2, "85% S 3p"], [9.8, 23.4, 1, "43% S 3p, 28% Ga 4s"], [12.4, 20.6, 1, "52% Ga 4s, 34% S 3p"], [13.6, 21.0, 1, "49% Ga 4s, 39% S 3p"], [20.1, 27.7, 1, "73% S 3s"], [20.8, 34.1, 1, "73% S 3s"], [27.4, 351.0, 10, "99% Ga 3d"], [106.2, 165.6, 6, "100% Ga 3p", "DFT's"], [157.1, 87.9, 2, "100% Ga 3s", "DFT's"]], "BEB_cross_section_Å²": {"10 eV": 0.218, "12 eV": 1.19, "15 eV": 2.65, "20 eV": 4.49, "30 eV": 6.54, "50 eV": 7.75, "70 eV": 7.72, "100 eV": 7.2, "200 eV": 5.54, "500 eV": 3.33, "1000 eV": 2.08}, "its_peak": {"eV": 58, "Å²": 7.81}, "BEB_rate_coefficient_for_Maxwellian_electrons_m³_per_s": {"kT = 2 eV": 5.2e-16, "kT = 3 eV": 3.4e-15, "kT = 5 eV": 1.8e-14, "kT = 10 eV": 7.2e-14}, "agreement": "Its first level, at 9.36 eV, is 1% above ωB97M-V's vertical ionisation energy without its spin–orbit shift. Its peak is 3% above that on Hartree–Fock's levels, and its rate at kT = 3 eV is 2% above theirs."}, "in_ωB97M-V": {"dipole_moment_D": 3.49, "mean_polarisability_Å³": 8.72}, "atoms_in_ωB97X-D3(BJ)_Å": "Ga 0.000 0.000 0.000; S -1.113 0.982 1.437", "run_times": ["ωB97X-D3(BJ) relaxations of a neutral species, with its vibrations, and its single points in four functionals and with spin–orbit coupling, and its ions at that structure, its Hartree–Fock orbitals and its dipole in small fields, in PySCF (2 atoms): 106 s on 4 vCPUs (AMD EPYC).", "ωB97X-D3(BJ) single points of a neutral and its cation, with the neutral's Hartree–Fock orbitals and G0W0 levels, in PySCF (2 atoms): 25 s on 4 vCPUs (AMD EPYC)."]}